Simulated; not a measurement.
{"formula": "Y2MgS4", "space_group": "Fd-3m", "property": "point defect", "of": {"defect": "Cl on S's site"}, "method": {"name": "r²SCAN supercell at one k-point, searched from several starting structures in PBEsol, corrected for its size, and set against HSE06's band edges", "program": "VASP 6.6.1, with our DFT code for the band edges and the permittivity, and pydefect 0.10.1 for the correction"}, "notes": ["Charges from +1 to −1 were calculated, in a supercell of 56 atoms whose images lie 11.1 Å apart. There, at one mean-value k-point, away from Γ, VASP relaxed ten defect structures with PBEsol, and then, with r²SCAN, the best at each charge that the defect held. A relaxation stops, often at its first step in the second functional, once it is predicted to gain under 4 meV more in the first or 8 meV in the second, and that gain is counted. One that runs out of steps may have up to 50 meV left. The size correction (after Kumagai and Oba) uses a static permittivity of 11.8.", "The remaining notes are on the crystal's structure and ground state.", "The gap in r²SCAN is typically 20 to 30% too narrow, by our tests."], "caution": "Some of these results are doubtful; see the notes after them.", "structure": {"origin_choice": 2, "cell": {"a": 11.141}, "sites": [["Y", "16c", 0, 0, 0], ["Mg", "8b", 0.375, 0.375, 0.375], ["S", "32e", 0.2456, 0.2456, 0.2456]], "relaxed_in": "r²SCAN", "starting_structure": "a calculated one from the Materials Project"}, "values": {"host_band_gap_eV": 2.78, "stable_charges": [1, 0], "further_charges_may_be_stable": true, "transition_levels": [{"charges": "+1/0", "above_valence_band_eV": 2.74, "below_conduction_band_eV": 0.04, "kind": "shallow donor"}], "formation_energy_with_fermi_level_at_valence_band_top_eV": {"+1": -2.17, "0": 0.57}, "formation_energy_with_fermi_level_in_mid_gap_eV": -0.78, "growth_for_these_energies": {"favours_the_defect": "most", "chemical_potentials_from_elements_at_0_K_eV": {"Cl": -2.92, "S": -2.69}, "in_equilibrium_with": ["the phases into which the crystal would decompose, in its place", "solid MgS from the Materials Project", "solid Y₂S₃ (structure by analogy)", "solid MgCl₂ from the Materials Project", "solid Y₃S₄ (structure by analogy)"]}}, "ground_state": {"method": "r²SCAN", "program": "our DFT code", "energy_above_hull_meV_per_atom": 11, "magnetic_order": "none"}, "notes_on_the_results": {"notes": ["Aligned by the mean electrostatic potential, HSE06's valence-band top lies 0.40 eV below r²SCAN's, and its conduction-band bottom 0.10 eV above r²SCAN's, whose gap is 2.28 eV with the supercell's settings. Unless it is said below, a deep level stays put while those edges move, so its depth changes by that edge's shift.", "The level (+1/0) is shallow: no deeper state of its electron was found by a search that began in PBEsol, and a hydrogen-like model with a calculated band mass of 0.46 free-electron masses binds it by roughly 0.045 eV.", "At a charge of +1, it has 1 Mg at 2.68 Å and 3 Y at 2.91 Å, where S had 1 Mg at 2.50 Å and 3 Y at 2.74 Å.", "These energies put the crystal 11 meV per atom above its competing phases of other formulas, which is within the functional's error, so it is taken as level with them, which narrows the chemical potentials' range or fixes them.", "At a charge of −1 the extra electrons spread widely from each of the search's usual starting structures that settled in PBEsol, whose conduction band lies too low. So four distorted starting structures were relaxed again at a k-point where that band lies 0.67 eV higher. None gave a settled structure with those electrons localised in the gap. A DX centre isn't ruled out.", "Cl₂ is taken as no richer than at 1000 K and 1 bar, and all else is at 0 K. With the Fermi level less than 2.17 eV above the valence-band top its energy is below zero, so it would form until it had pushed the Fermi level back.", "Only the nearest neighbours are listed, so longer bonds may be left out. HSE06 often makes so wide a gap too narrow, by a few tenths of an eV or, in the widest, by over 2 eV, so levels may lie further from one edge or both than is given, and one just inside the true gap may be missed. The edges' error also passes into the formation energies of charged states, and of those with a shallow or localised carrier."], "on_the_method": {"known_error": "Twenty donors' levels were 0.15 eV from measured ones on average, but the seven deeper than 0.1 eV were 0.4 off and the worst 1.4; formation energies were 0.5 eV off for Schottky and Frenkel pairs, nearly all in halides, and a like calculation of neutral oxygen vacancies was 0.8 eV off."}}, "run_times": {"this_property": ["Our DFT code, r²SCAN single point (14 atoms, 3×3×3 k-mesh): 5 s on 4 vCPUs (Intel Xeon).", "Our DFT code, HSE06 single point (14 atoms, 3×3×3 k-mesh): 12 s on 16 vCPUs (AMD EPYC).", "Our DFT code, r²SCAN single point with band energies (14 atoms, 4×4×4 k-mesh, bands at 4 k-points): 7 s on 4 vCPUs (Intel Xeon).", "Our DFT code, r²SCAN DFPT Γ-point phonons, permittivity and Born charges with their ground state (14 atoms, 4×4×4 k-mesh, further k-points of its own for the field's response): 35 s on 16 vCPUs (AMD EPYC).", "pydefect, finite-size charge corrections, 9 runs: 2 to 3 s each on 4 vCPUs (AMD EPYC), summing to 26 s.", "Its runs, timed or not, include those on the perfect crystal, and any on an element, but not those behind its hull of competing phases."]}}